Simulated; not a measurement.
{"formula": "Zr4Mn3Ir", "space_group": "P2/m", "property": "electric field gradients and quadrupole couplings", "method": {"name": "r²SCAN", "program": "dft", "known_error": "These runs use the DFT code's usual PAW data, as the ground state did."}, "notes": ["The gradients are for atoms at rest. Vzz is the tensor's principal value of largest size. A coupling is the size of eQVzz/h, for the isotope's tabulated quadrupole moment Q (Stone, IAEA, INDC(NDS)-0833, 2021). A site's number counts its element's sites in the structure's order.", "Spin–orbit coupling is left out, which can move the gradients at and beside Ir. In our tests it moved some heavy elements' by next to nothing, and Bi's in Bi₂Se₃ by over half.", "The gradients are those of the magnetic state, whose order, uneven filling of the orbitals or slight distortion can give a site a gradient or an asymmetry that the structure's symmetry forbids. Where it makes a site's atoms differ, the largest is given. An NQR line leaves out the hyperfine field of that order, which would split it.", "The remaining notes are on the crystal's structure and ground state.", "r²SCAN can give a metal moments that are too large, or that the real one lacks, and can choose the wrong order.", "r²SCAN's large moments on Mn made several metals' volumes over 5% too large in our tests."], "caution": "The crystal's structure or ground state is in some doubt; see the notes after the results.", "structure": {"cell": {"a": 4.874, "b": 3.146, "c": 9.664, "beta": 96.95}, "sites": [["Zr", "1a", 0, 0, 0], ["Zr", "1c", 0, 0, 0.5], ["Zr", "2m", 0.4488, 0, 0.2572], ["Mn", "1e", 0.5, 0.5, 0], ["Mn", "2n", 0.0783, 0.5, 0.7606], ["Ir", "1h", 0.5, 0.5, 0.5]], "relaxed_in": "r²SCAN", "starting_structure": "a guess, made by putting other elements into a known structure and scaling its cell"}, "values": {"sites": {"Zr1": {"Vzz_1e21_V_per_m2": 3.39, "asymmetry": 0.31, "isotope": "91Zr", "quadrupole_coupling_size_MHz": 14.4, "highest_NQR_line_MHz": 4.24}, "Zr2": {"Vzz_1e21_V_per_m2": -6.32, "asymmetry": 0.11, "isotope": "91Zr", "quadrupole_coupling_size_MHz": 26.9, "highest_NQR_line_MHz": 8.05}, "Zr3": {"Vzz_1e21_V_per_m2": -4.78, "asymmetry": 0.07, "isotope": "91Zr", "quadrupole_coupling_size_MHz": 20.3, "highest_NQR_line_MHz": 6.09}, "Mn1": {"Vzz_1e21_V_per_m2": 1.51, "asymmetry": 0.64, "isotope": "55Mn", "quadrupole_coupling_size_MHz": 12.0, "highest_NQR_line_MHz": 3.38}, "Mn2": {"Vzz_1e21_V_per_m2": 0.89, "asymmetry": 0.01, "isotope": "55Mn", "quadrupole_coupling_size_MHz": 7.06, "highest_NQR_line_MHz": 2.12}, "Ir": {"Vzz_1e21_V_per_m2": 3.48, "asymmetry": 0.53, "Vzz_axis": "at 35° to its shortest bond (to Zr)", "isotope": "191Ir", "quadrupole_coupling_size_MHz": 68.7, "highest_NQR_line_MHz": 35.9}}}, "ground_state": {"method": "r²SCAN", "program": "dft", "energy_above_hull_meV_per_atom": 126, "magnetic_order": "antiferromagnetic"}, "notes_on_the_results": {"notes": ["By Löwdin's projections in the DFT code, Ir's d orbitals hold 8.00 electrons, and dxy + dx²−y² − (dxz + dyz)/2 − dz² is −0.02, with z along the axis of Vzz. These counts move charge from anions to cations, so they compare only between sites with like neighbours, and to about 0.03 electron. A positive imbalance makes Vzz more positive, but uneven p orbitals, which aren't counted, often outweigh it.", "The gradient at Ir is less sure than the known error says.", "At Zr1, Zr2, Zr3, Mn1 and Mn2, a coarser mesh of k-points may change the gradient by up to a quarter, or by 0.04 × 10²¹ V/m² where it is small.", "The remaining notes are on the crystal's structure and ground state.", "The crystal's relaxation began in space group Pmmm with 8 atoms in the primitive cell, and didn't keep that symmetry.", "Against the structure on which the magnetic orders were first compared, the lowest one's relaxation strains the crystal by up to 8.2% and shifts atoms by up to 0.38 Å."]}, "run_times": {"this_property": ["r²SCAN single point with electric field gradients (16 atoms, 650 k-points, spin-polarised): 2.1 min on 16 vCPUs (Intel Xeon).", "r²SCAN single point with electric field gradients on a coarser k-mesh as a check (16 atoms, 300 k-points, spin-polarised): 89 s on 16 vCPUs (Intel Xeon).", "r²SCAN single point (16 atoms, 300 k-points, spin-polarised): 61 s on 16 vCPUs (AMD EPYC).", "Together these used 74 vCPU-minutes."]}}